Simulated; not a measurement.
{"formula": "Mn3Pd2Au6", "space_group": "C2/m", "property": "Mössbauer parameters", "of": {"nucleus": "197Au"}, "method": {"name": "r²SCAN", "program": "dft", "known_error": "Those of linear gold(I) were 11 to 38% too small, and those of square-planar gold(III) up to 1.9 mm/s off, most of all where the measured one is near zero. These runs use the DFT code's usual PAW data, as the ground state did."}, "notes": ["The hyperfine field rests on the calculated magnetic order, leaves out its orbital and dipolar parts, which can be as large, and isn't given as a value. It has hardly been tested at this nucleus, and may be several times off.", "Spin–orbit coupling is left out, which can move the gradients at and beside Au. In our tests it moved some heavy elements' by next to nothing, and Bi's in Bi₂Se₃ by over half.", "The gradients are those of the magnetic state, whose order, uneven filling of the orbitals or slight distortion can give a site a gradient or an asymmetry that the structure's symmetry forbids.", "The line was fitted to shifts from −1.47 to +2.45 mm/s, so one outside that range may be further off.", "The remaining notes are on the crystal's structure and ground state.", "r²SCAN can give a metal moments that are too large, or that the real one lacks, and can choose the wrong order."], "values": {"sites": {"Au1": {"isomer_shift_mm_per_s": null, "quadrupole_splitting_mm_per_s": 1.97, "Vzz_1e21_V_per_m2": 18.6, "asymmetry": 0.13, "Vzz_axis": "along b", "contact_hyperfine_field_T": null}, "Au2": {"isomer_shift_mm_per_s": null, "quadrupole_splitting_mm_per_s": 1.74, "Vzz_1e21_V_per_m2": 15.3, "asymmetry": 0.65, "Vzz_axis": "at 48° to its shortest bond (to Mn)", "contact_hyperfine_field_T": null}, "Au3": {"isomer_shift_mm_per_s": null, "quadrupole_splitting_mm_per_s": 1.82, "Vzz_1e21_V_per_m2": 16.2, "asymmetry": 0.6, "Vzz_axis": "at 46° to its shortest bond (to Mn)", "contact_hyperfine_field_T": null}}}, "structure": {"cell": {"a": 12.208, "b": 4.753, "c": 7.32, "beta": 116.9}, "sites": [["Mn", "2a", 0, 0, 0], ["Mn", "4i", 0.3295, 0, 0.6756], ["Pd", "4i", 0.1728, 0, 0.8485], ["Au", "4i", 0.0812, 0, 0.4174], ["Au", "4i", 0.2627, 0, 0.2743], ["Au", "4i", 0.4278, 0, 0.1065]], "relaxed_in": "r²SCAN", "starting_structure": "a calculated one from the Alexandria database"}, "ground_state": {"method": "r²SCAN", "program": "dft", "energy_above_hull_meV_per_atom": 82, "magnetic_order": "ferromagnetic"}, "notes_on_the_results": {"notes": ["The parameters are for atoms at rest. Velocities are for the γ ray of 77.3 keV. The splitting has the sign of eQVzz, for the ground level's tabulated quadrupole moment Q of +547 mb (Stone, IAEA, INDC(NDS)-0833, 2021). A site's number counts its element's sites in the structure's order.", "At Au1 the isomer shift comes out as +2.27 mm/s.", "At Au1 the calculation gives a contact hyperfine field of −132.8 T, counted as positive along the crystal's net spin moment.", "At Au2 the isomer shift comes out as +2.83 mm/s.", "At Au2 the calculation gives a contact hyperfine field of −143.0 T, counted as positive along the crystal's net spin moment.", "At Au3 the isomer shift comes out as +2.71 mm/s.", "At Au3 the calculation gives a contact hyperfine field of −147.3 T, counted as positive along the crystal's net spin moment.", "By Löwdin's projections in the DFT code, Au1's d orbitals hold 9.73 electrons, and dxy + dx²−y² − (dxz + dyz)/2 − dz² is −0.04, with z along the axis of Vzz; Au2's d orbitals hold 9.72 electrons, and dxy + dx²−y² − (dxz + dyz)/2 − dz² is −0.04, with z along the axis of Vzz; Au3's d orbitals hold 9.71 electrons, and dxy + dx²−y² − (dxz + dyz)/2 − dz² is −0.03, with z along the axis of Vzz. These counts move charge from anions to cations, so they compare only between sites with like neighbours, and to about 0.03 electron. A positive imbalance makes Vzz more positive, but uneven p orbitals, which aren't counted, often outweigh it.", "The isomer shift is against a source in Pt, from the density at the nucleus by a straight line that is fitted to the measured shifts of 12 sites. It misses those by nearly a fifth of their range, so the shift isn't given as a value.", "The remaining notes are on the crystal's structure and ground state.", "The crystal's relaxation began in space group P-1 with 11 atoms in the primitive cell, and ended within 0.03 Å of the higher symmetry of space group C2/m."]}, "run_times": {"this_property": ["r²SCAN single point with electric field gradients (11 atoms, 1,100 k-points, spin-polarised): 7.8 min on 16 vCPUs (Intel Xeon).", "r²SCAN single point with electric field gradients on a coarser k-mesh as a check (11 atoms, 560 k-points, spin-polarised): 78 s on 16 vCPUs (Intel Xeon).", "r²SCAN single point (11 atoms, 560 k-points, spin-polarised): 4.0 min on 16 vCPUs (Intel Xeon).", "Together these used 3.5 vCPU-hours."]}}